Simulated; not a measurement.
{"formula": "Nb5S4", "space_group": "I4/m", "property": "Bader charges", "method": {"name": "r²SCAN, with Bader's analysis of the density", "program": "our DFT code", "known_error": "In our tests on over 100 crystals, our DFT code's and VASP's mean charges of an element differed by 0.01 e in the median, and by about 0.3 e at most, in perchlorates, where our DFT code's match a calculation with all the electrons."}, "notes": ["Sites are numbered by element in the order of the structure's list, and are given only where an element's atoms differ by 0.05 e or more.", "A Bader charge is not an oxidation state: in a salt it's usually smaller, and in an alloy it also counts how the atoms share the space.", "Our own script averages the atoms' charges, and gives any maximum of the density on a bond between two like atoms of a non-metal or metalloid to those atoms.", "Electrons between the atoms, as in an electride, count as an atom's unless the density has a maximum there."], "structure": {"cell": {"a": 9.664, "c": 3.332}, "sites": [["Nb", "2a", 0, 0, 0], ["Nb", "8h", 0.2981, 0.3746, 0], ["S", "8h", 0.0608, 0.2735, 0]], "relaxed_in": "r²SCAN", "starting_structure": "a calculated one from the Alexandria database"}, "values": {"mean_charges_e": {"Nb": 0.97, "S": -1.22}, "charges_of_unlike_sites_e": {"Nb1": 0.52, "Nb2": 1.09}, "mean_basin_volumes_Å3": {"Nb": 14.3, "S": 21.0}}, "ground_state": {"method": "r²SCAN", "program": "our DFT code", "energy_above_hull_meV_per_atom": 12, "magnetic_order": "none"}, "run_times": {"this_property": ["Our DFT code, r²SCAN single point with Bader charges (9 atoms, 625 k-points): 25 s on 4 vCPUs (AMD EPYC)."]}}